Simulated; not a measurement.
{"material": "amorphous Al₅₁Zr₂₉Hf₂₀ oxide", "family": "amorphous high-κ oxides", "design": {"base": "Al", "second": "Hf", "second_percent": 20, "third": "Zr", "third_percent": 29, "fourth": null, "fourth_percent": 0, "nitrogen": 0}, "nominal_atomic_percent": {"Al": 18.58, "Hf": 7.29, "O": 63.57, "Zr": 10.56}, "method": "One cell of this glass, which learned potentials quenched from the melt and DFT then relaxed. One cell's values scatter about the glass's. Springs kept the hot anions from pairing. So fast a quench leaves more disorder than a real glass has, and the composition may really crystallise or unmix. VASP then calculated the cells in r²SCAN+rVV10 at one k-point, without spin. A cell counts as relaxed if no force is over 0.15 eV/Å. A learned potential proposes how the ions follow a strain or a field, and directions in which it slides are pinned. That can leave one cell's modulus a fifth too high. The moduli are Voigt's averages, an upper bound. Neighbours are counted within 1.32 times the cation's usual distance to its three nearest anions, and their means are over the cations. The mean bond length averages each kind of bond's median. The formation energy is from the elements' crystals and molecules, whose runs had their own cutoff and k-meshes, with no correction. The electrons' responses are plain r²SCAN's. The spectrum is of independent electrons on a finer mesh, with the empty bands raised by HSE06's shift. Tauc's line is fitted where α is 30,000 to 200,000 per cm, and no gap is given where it ends well below the cells' lowest transitions. The index is at 633 nm, from ε∞ in a finite field, with that spectrum's dispersion.", "check_against_measurements": {"summary": "Against measurements on dense films and bulk glasses of oxides and oxynitrides, this method's mean error, and its root-mean-square error in a change, were: density 1% low and 5% (45 cases); Young's modulus 18% low and 21% (29 cases); index 1% high and 3% (34 cases); dielectric constant κ 3% low and 37% (76 cases); Tauc gap 13% low and 23% (31 cases, and 1 with no value). Over amorphous materials of all sorts, they were 1% high and 2% for 50 bond lengths, and 1% high and 13% for 53 coordination numbers. No formation energy or thermal conductivity was compared.", "properties": {"density": {"bar": "met", "least_change_taken_as_resolved": "12%"}, "Young's modulus": {"bar": "missed, with an error in a change of 21% (23% among films), against a bar of 11% and 64% for predicting no change", "least_change_taken_as_resolved": "26%"}, "refractive index": {"bar": "missed, with an error in a change of 4.1% among films, against a bar of 3.5% and 19% for predicting no change", "least_change_taken_as_resolved": "7%"}, "dielectric constant κ": {"bar": "missed, with an error in a change of 37% (45% among films), against a bar of 15% and 90% for predicting no change", "least_change_taken_as_resolved": "57%"}, "Tauc gap": {"bar": "missed, with an error in a change of 23%, against a bar of 9% and 39% for predicting no change", "least_change_taken_as_resolved": "26%"}, "mean bond length": {"bar": "missed, with an error in a change of 2.7% among films, against a bar of 2% and 22% for predicting no change", "least_change_taken_as_resolved": "4%"}, "mean coordination number": {"bar": "missed, with an error in a change of 13% (15% among films), against a bar of 10% and 69% for predicting no change", "least_change_taken_as_resolved": "17%"}}}, "atoms_in_the_cell": {"Al": 18, "Hf": 7, "O": 63, "Zr": 11}, "density_g_per_cm3": 5.41, "youngs_modulus_gpa": 143.04, "mean_coordination": 5.389, "mean_bond_length_angstrom": 1.982, "formation_energy_ev_per_atom": -3.466, "static_dielectric_constant": 15.687, "refractive_index": 1.953, "tauc_gap_ev": 5.466, "bulk_modulus_gpa": 130.754, "shear_modulus_gpa": 54.277, "electronic_dielectric_constant": 3.717, "hse06_gap_between_levels_at_gamma_ev": 5.367, "failures": [], "structure_from_the_learned_potential": {"cubic_cell_side_angstrom": 10.482, "positions_angstrom": {"Al": [[3.065, 8.026, 0.041], [1.746, 3.531, 4.846], [8.267, 7.141, 2.62], [5.773, 7.539, 1.143], [8.908, 4.009, 2.115], [2.276, 1.905, 9.392], [5.312, 1.064, 8.882], [6.256, 8.202, 4.341], [8.862, 8.767, 8.214], [4.071, 1.632, 3.701], [0.703, 7.224, 9.321], [2.444, 8.256, 7.116], [3.63, 4.438, 2.81], [3.098, 0.544, 0.845], [9.084, 8.751, 5.224], [5.768, 2.6, 6.258], [3.694, 7.385, 3.175], [10.155, 0.958, 8.401]], "Hf": [[7.931, 2.656, 9.179], [0.766, 8.639, 1.92], [0.869, 3.912, 7.859], [1.051, 0.164, 4.883], [0.702, 6.704, 4.535], [8.161, 6.025, 6.707], [4.271, 10.035, 5.699]], "O": [[2.336, 9.851, 6.418], [0.654, 2.207, 5.252], [4.508, 1.565, 5.595], [9.777, 9.537, 0.881], [4.485, 8.517, 4.215], [7.257, 1.947, 5.589], [3.707, 0.918, 9.642], [4.728, 8.162, 9.807], [9.227, 1.137, 9.963], [9.528, 5.391, 0.78], [5.185, 4.2, 5.706], [6.988, 6.745, 8.29], [6.287, 9.849, 5.109], [5.991, 5.9, 0.241], [9.332, 6.812, 5.279], [4.226, 5.526, 8.268], [1.005, 4.845, 4.006], [1.991, 6.809, 6.191], [5.358, 4.068, 2.52], [2.134, 8.154, 8.835], [9.469, 7.249, 8.932], [6.117, 2.379, 7.988], [6.002, 9.32, 1.439], [2.003, 7.713, 3.303], [2.821, 4.709, 1.281], [2.52, 3.616, 9.434], [2.403, 4.13, 6.401], [1.52, 1.312, 0.403], [4.071, 1.512, 1.853], [0.022, 3.203, 1.731], [7.689, 4.5, 5.495], [1.099, 5.586, 8.937], [6.548, 1.083, 10.195], [6.42, 6.742, 5.469], [1.22, 1.752, 8.037], [7.43, 9.305, 9.081], [7.775, 7.604, 0.92], [7.783, 3.417, 0.744], [5.165, 10.266, 7.659], [5.18, 3.194, 10.336], [0.628, 0.098, 2.84], [7.999, 4.544, 8.52], [3.955, 5.783, 3.965], [10.305, 3.442, 9.537], [3.049, 3.091, 3.763], [9.281, 0.216, 5.039], [2.976, 0.301, 4.152], [9.047, 2.053, 7.547], [2.583, 9.402, 1.025], [3.998, 7.185, 1.436], [10.223, 9.778, 8.047], [8.07, 5.359, 2.933], [10.039, 7.298, 2.775], [8.151, 8.386, 6.685], [8.702, 2.777, 3.517], [0.359, 8.78, 5.071], [4.206, 7.95, 6.827], [5.868, 1.623, 3.396], [8.017, 0.845, 1.964], [1.353, 7.204, 0.493], [7.984, 8.623, 3.759], [9.94, 4.549, 6.621], [6.227, 7.023, 2.913]], "Zr": [[6.098, 2.283, 1.468], [6.308, 5.16, 4.064], [0.859, 4.561, 0.383], [7.917, 5.904, 10.041], [5.744, 8.316, 8.165], [3.846, 5.621, 6.377], [7.522, 0.611, 4.051], [7.674, 9.811, 0.548], [4.257, 4.82, 10.168], [10.144, 1.207, 1.398], [9.054, 2.915, 5.531]]}}, "structure_relaxed_by_dft": {"cubic_cell_side_angstrom": 10.477, "positions_angstrom": {"Al": [[3.071, 8.026, 0.036], [1.744, 3.524, 4.841], [8.257, 7.146, 2.627], [5.768, 7.535, 1.137], [8.917, 4.024, 2.109], [2.299, 1.901, 9.371], [5.342, 1.067, 8.878], [6.239, 8.196, 4.351], [8.852, 8.764, 8.216], [4.072, 1.632, 3.698], [0.701, 7.209, 9.329], [2.423, 8.254, 7.114], [3.633, 4.437, 2.811], [3.106, 0.548, 0.84], [9.077, 8.747, 5.231], [5.772, 2.603, 6.254], [3.683, 7.382, 3.174], [10.165, 0.95, 8.385]], "Hf": [[7.973, 2.666, 9.179], [0.773, 8.626, 1.917], [0.849, 3.903, 7.849], [1.048, 0.163, 4.89], [0.685, 6.697, 4.534], [8.158, 6.019, 6.716], [4.262, 10.033, 5.697]], "O": [[2.324, 9.85, 6.418], [0.645, 2.206, 5.241], [4.511, 1.569, 5.589], [9.777, 9.519, 0.875], [4.47, 8.513, 4.216], [7.254, 1.943, 5.579], [3.733, 0.925, 9.637], [4.73, 8.134, 9.792], [9.236, 1.113, 9.948], [9.539, 5.388, 0.789], [5.18, 4.196, 5.697], [6.989, 6.743, 8.302], [6.278, 9.837, 5.119], [5.993, 5.894, 0.253], [9.308, 6.818, 5.276], [4.216, 5.514, 8.262], [0.99, 4.834, 4.004], [1.972, 6.804, 6.19], [5.36, 4.071, 2.526], [2.129, 8.14, 8.835], [9.464, 7.253, 8.941], [6.134, 2.388, 7.983], [5.993, 9.319, 1.426], [1.994, 7.703, 3.306], [2.819, 4.702, 1.287], [2.497, 3.619, 9.437], [2.39, 4.126, 6.397], [1.532, 1.309, 0.386], [4.068, 1.526, 1.851], [0.021, 3.192, 1.726], [7.673, 4.498, 5.5], [1.07, 5.571, 8.934], [6.571, 1.098, 10.194], [6.389, 6.743, 5.485], [1.231, 1.752, 8.025], [7.421, 9.301, 9.081], [7.769, 7.599, 0.926], [7.789, 3.431, 0.737], [5.171, 10.264, 7.657], [5.172, 3.201, 10.339], [0.632, 0.087, 2.838], [8.004, 4.553, 8.516], [3.946, 5.783, 3.966], [10.261, 3.423, 9.523], [3.055, 3.094, 3.767], [9.276, 0.211, 5.034], [2.971, 0.303, 4.149], [9.07, 2.06, 7.531], [2.584, 9.401, 1.018], [3.993, 7.182, 1.438], [10.22, 9.766, 8.015], [8.069, 5.366, 2.935], [10.025, 7.305, 2.781], [8.136, 8.378, 6.691], [8.687, 2.803, 3.505], [0.357, 8.773, 5.067], [4.186, 7.947, 6.821], [5.869, 1.61, 3.384], [8.037, 0.841, 1.968], [1.365, 7.187, 0.502], [7.97, 8.621, 3.767], [9.925, 4.569, 6.608], [6.222, 7.023, 2.917]], "Zr": [[6.101, 2.293, 1.466], [6.306, 5.163, 4.069], [0.869, 4.54, 0.383], [7.921, 5.899, 10.048], [5.747, 8.305, 8.139], [3.84, 5.626, 6.367], [7.517, 0.592, 4.048], [7.681, 9.804, 0.55], [4.254, 4.83, 10.169], [10.154, 1.195, 1.395], [9.042, 2.923, 5.514]]}}, "run_times": ["melt and quench on the learned potential PET-MAD-S 1.6 (with VASP's single points, to correct its pressure), 6 runs (96 to 99 atoms): 3,174 to 14,586 s each on 4 vCPUs (AMD EPYC, Intel Xeon).", "r²SCAN+rVV10 relaxation in VASP, 6 runs (96 to 99 atoms): 242 to 354 s each on 16 vCPUs (AMD EPYC).", "r²SCAN response to a field in VASP, 4 runs (96 to 99 atoms): 1,216 to 1,468 s each on 16 vCPUs (AMD EPYC).", "r²SCAN+rVV10 force constants in VASP, 4 runs (96 to 99 atoms): 488 to 657 s each on 16 vCPUs (AMD EPYC).", "r²SCAN+rVV10 elastic constants in VASP, 6 runs (96 to 99 atoms): 667 to 2,979 s each on 16 vCPUs (AMD EPYC, Intel Xeon).", "HSE06 levels in VASP, 4 runs (96 to 99 atoms): 133 to 236 s each on 16 vCPUs (AMD EPYC, Intel Xeon).", "r²SCAN optical spectrum in VASP, 4 runs (96 to 99 atoms): 586 to 1,204 s each on 16 vCPUs (AMD EPYC, Intel Xeon)."]}